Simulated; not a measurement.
{"formula": "Hf3ZrNi2", "space_group": "Cmcm", "property": "relaxed structure and formation energy", "method": {"name": "r²SCAN", "program": "dft", "known_error": "On alloys and other crystals with few anions or none in our tests, it missed measured formation enthalpies by 0.05 eV per atom and volumes by 1.5% on average. Its competing phases and elements may have used any of our builds. Put on one zero, their energies agreed within 0.13 meV per atom in nine of ten, but about one magnetic run in fifty ended in another state."}, "notes": ["A learned potential took the relaxation's first steps, and DFT finished it. No distortion of lower symmetry was looked for, except any that an order of spins or orbitals brings, so the crystal may be unstable against one.", "The values with spin–orbit coupling rest on a further run, with no atom moved. All the others leave it out.", "The hull is built from a list of measured and predicted phases of these elements, in the same method. Most of those were relaxed by a learned potential and then loosely by DFT, which in a few left the potential's cell as it was.", "In our tests the cohesive energies of 22 transition metals missed by 0.4 eV per atom on average, and a compound carries its elements' errors in proportion.", "The states at the Fermi level are averaged over about 0.1 eV.", "A label such as Hf1 counts that element's sites, in the structure's order.", "The formation energy is relative to hcp Hf, ω-Zr (lower in r²SCAN than its usual form) and ferromagnetic fcc Ni.", "Our list of phases has no other structure of this formula, so none was compared."], "values": {"formation_energy_eV_per_atom": -0.317, "energy_above_hull_meV_per_atom": 24, "cohesive_energy_eV_per_atom": 6.0, "band_gap_eV": 0.0, "states_at_fermi_level_per_eV_per_atom": 0.72, "unenhanced_sommerfeld_coefficient_mJ_per_K2_per_mol_of_atoms": 1.7, "density_g_per_cm3": 11.53, "volume_Å3_per_atom": 17.86, "magnetic_order": "none", "formation_energy_with_spin_orbit_eV_per_atom": -0.324, "band_gap_with_spin_orbit_eV": 0.0, "states_at_fermi_level_with_spin_orbit_per_eV_per_atom": 0.7, "dimensions_of_bonding": 3, "is_polar": false, "nearest_neighbours_Å": {"Ni–Ni": 2.61, "Hf–Ni": 2.69, "Zr–Ni": 2.79}, "neighbours": {"Hf1": "4 Ni at 2.73 Å, 1 Zr at 2.95 Å and 10 Hf (2 at 3.02, 6 at 3.34 and 2 at 3.45 Å)", "Hf2": "4 Ni (2 at 2.69 and 2 at 2.71 Å), 7 Hf at 3.01 to 3.45 Å and 4 Zr (1 at 3.30, 2 at 3.36 and 1 at 3.47 Å)", "Zr": "4 Ni at 2.79 Å, 9 Hf at 2.95 to 3.47 Å and 2 Zr at 2.98 Å", "Ni": "2 Ni at 2.61 Å, 6 Hf (2 at 2.69, 2 at 2.71 and 2 at 2.73 Å) and 2 Zr at 2.79 Å"}, "lowest_mixture_of_other_formulas": [{"formula": "HfNi", "space_group": "Cmcm", "share_of_atoms": 0.667, "formation_energy_eV_per_atom": -0.5, "structure_is_from": "the Materials Project"}, {"formula": "HfZr2", "space_group": "P6/mmm", "share_of_atoms": 0.25, "formation_energy_eV_per_atom": -0.03, "structure_is_from": "OQMD"}, {"formula": "Hf", "share_of_atoms": 0.083}], "energy_above_that_mixture_meV_per_atom": 24}, "structure": {"cell": {"a": 9.265, "b": 8.878, "c": 5.21}, "sites": [["Hf", "4c", 0, 0.0856, 0.25], ["Hf", "8g", 0.1623, 0.7499, 0.25], ["Zr", "4c", 0, 0.4184, 0.25], ["Ni", "8e", 0.2453, 0, 0]], "relaxed_in": "r²SCAN", "before_relaxation": {"source": "a calculated one from the Alexandria database", "space_group": "Cmcm", "cell": {"a": 9.373, "b": 8.906, "c": 5.2}, "sites": [["Hf", "4c", 0, 0.0857, 0.25], ["Hf", "8g", 0.1605, 0.7495, 0.25], ["Zr", "4c", 0, 0.4166, 0.25], ["Ni", "8e", 0.2452, 0, 0]]}}, "notes_on_the_results": {"notes": ["The relaxed crystal is itself among the listed phases, one from Alexandria.", "No lower state came from starting with parallel or opposed spins."]}, "run_times": {"relaxation_and_ground_state": ["The learned potential PET-OMat, first guess at the structure, which DFT may not use (12 atoms): 9 s on 4 vCPUs (AMD EPYC).", "r²SCAN single point, 13 runs (12 atoms): from 18 s (160 k-points, light settings) to 80 s (160 k-points, spin-polarised, light settings) on 4 vCPUs, summing to 9.4 min.", "r²SCAN single point, 6 runs: from 16 s (12 atoms, 448 k-points) to 63 s (12 atoms, 160 k-points, spin-polarised, light settings) on 16 vCPUs, summing to 3.4 min.", "r²SCAN relaxation (12 atoms, 180 k-points, 7 steps): 21 s on 16 vCPUs (Intel Xeon).", "r²SCAN single point with band energies (12 atoms, 200 k-points, bands at 171 k-points): 28 s on 16 vCPUs (Intel Xeon).", "r²SCAN single point with density of states (12 atoms, 108 k-points, 864-point k-mesh for the density of states): 17 s on 16 vCPUs (Intel Xeon).", "r²SCAN+SOC single point with density of states (12 atoms, 108 k-points, 864-point k-mesh for the density of states): 1.7 min on 16 vCPUs (Intel Xeon).", "Together these used 2.3 vCPU-hours."]}}